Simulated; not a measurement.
{"formula": "SrPd5P2", "space_group": "Immm", "property": "plasma frequency and Fermi velocity", "method": {"name": "r²SCAN", "program": "The DFT code and BoltzTraP2 26.3.1", "known_error": "In our tests on 28 metals, its plasma frequencies missed the measured ones by 13% in the median and were mostly too high, most of all in the magnets Fe and FeSn, at 1.7 and 2.6 times the measured."}, "notes": ["BoltzTraP2 interpolated the bands from 1719 irreducible k-points. The sums over the Fermi surface are at 300 K, without spin–orbit coupling. The plasma frequency is Drude's, unscreened. All electrons are taken to have one mean free path λ, which isn't calculated. Correlations that make electrons heavier are left out."], "values": {"plasma_frequency_eV": 3.37, "rms_fermi_velocity_1e5_m_per_s": 3.26, "resistivity_times_mean_free_path_1e-16_ohm_m2": 16.3, "lowest_plasma_frequency_eV": 2.76, "highest_plasma_frequency_eV": 4.1, "resistivity_times_mean_free_path_along_best_axis_1e-16_ohm_m2": 11.7, "resistivity_times_mean_free_path_along_worst_axis_1e-16_ohm_m2": 21.6}, "structure": {"cell": {"a": 4.119, "b": 6.944, "c": 9.544}, "sites": [["Sr", "2a", 0, 0, 0], ["Pd", "2d", 0.5, 0, 0.5], ["Pd", "8l", 0, 0.196, 0.3414], ["P", "4j", 0.5, 0, 0.2585]], "relaxed_in": "r²SCAN", "starting_structure": "a calculated one from the Open Quantum Materials Database"}, "ground_state": {"method": "r²SCAN", "program": "dft", "energy_above_hull_meV_per_atom": 41, "magnetic_order": "none"}, "notes_on_the_results": {"notes": ["The plasma frequency is 4.10 eV along b, 3.10 along a and 2.76 along c, with a root mean square of 3.37. On their own k-mesh, these sums have 0.70 states per eV and atom at the Fermi level.", "The resistivity times λ is 11.7 × 10⁻¹⁶ Ω m² along b, 18.8 along a and 21.6 along c, with a harmonic mean of 16.3."]}, "run_times": {"this_property": ["r²SCAN single point with band energies (8 atoms, 320 k-points, bands at 98 k-points): 26 s on 4 vCPUs (AMD EPYC).", "r²SCAN single point with band energies, 7 runs (8 atoms, 320 k-points): from 8 s (bands at 244 k-points) to 18 s (bands at 859 k-points) on 16 vCPUs (AMD EPYC), summing to 95 s.", "BoltzTraP2, band interpolation and Boltzmann transport, 4 runs (8 atoms, 4 bands): from 5 s (98 irreducible k-points) to 19 s (1,719 irreducible k-points) on 4 vCPUs (AMD EPYC), summing to 37 s.", "Together these used 30 vCPU-minutes."]}}